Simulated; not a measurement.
{"formula": "V3Mo2Au", "space_group": "P4/mmm", "property": "magnetocrystalline anisotropy and orbital moments", "method": {"name": "r²SCAN with spin–orbit coupling, in the projected form, by second variation, summed by tetrahedra", "program": "dft", "known_error": "On 20 ferromagnetic metals in our tests, given their measured structures and orders, it had the measured easy direction for 16 and the anisotropy constant within a factor of two for 10, but another order can reverse its sign. r²SCAN has no unique form for spins that can tilt. On 60 random magnets with small cells, in the DFT code but with smearing, older PAW data and coarser k-meshes, the spin–orbit part in its multicollinear form, which we trust less, differed from the projected form's by a median of 21%, and had the other sign for 6. In the projected form, second variation came within 10% of self-consistent runs for 56 of the 58 of those that had both."}, "notes": ["In the calculated order, spins are parallel out to 5.55 Å, and opposed in all of the V2–V2 pairs at 5.82 Å and in none at 6.22 Å. An element's sites are numbered as they come in the structure. The real crystal's pattern can be another.", "With so heavy an element, second variation can be a third off a self-consistent result.", "The anisotropy is for 0 K, and includes the dipolar energy. We haven't tested the orbital moments against measurements.", "The remaining notes are on the crystal's structure and ground state.", "r²SCAN can give a metal moments that are too large, or that the real one lacks, and can choose the wrong order."], "structure": {"cell": {"a": 3.112, "c": 9.202}, "sites": [["V", "1a", 0, 0, 0], ["V", "2g", 0, 0, 0.3162], ["Mo", "2h", 0.5, 0.5, 0.1656], ["Au", "1d", 0.5, 0.5, 0.5]], "relaxed_in": "r²SCAN", "starting_structure": "a calculated one from the Alexandria database"}, "values": {"anisotropy_constant_MJ_per_m3": -2.77, "anisotropy_energy_meV_per_magnetic_atom": -0.77, "easy_plane_at_right_angles_to": "c", "direction_is_clear_of_the_k_point_error": true, "orbital_moments_μB": {"spins along c": {"V2": -0.03, "Mo": -0.006, "Au": 0.009}, "spins along a": {"V2": -0.003, "Mo": -0.006, "Au": 0.011}}}, "ground_state": {"method": "r²SCAN", "program": "dft", "energy_above_hull_meV_per_atom": 47, "magnetic_order": "antiferromagnetic"}, "notes_on_the_results": {"notes": ["Spin–orbit coupling is added to the collinear state by second variation. In r²SCAN the spin moments within atomic spheres are V2 ±1.19, Mo ±0.31, Au ±0.09 μB. The magnetic atoms are taken to be those of V2.", "The spins lie in the plane at right angles to c. Along c they cost 0.77 meV per magnetic atom more, so K = −2.77 MJ/m³, to within about 0.17 from the k-points and how they are summed.", "In meV per magnetic atom, the energy along a less that along c is made of −0.66 from spin–orbit coupling in second variation with smearing, −0.10 from removing the smearing and −0.02 from the dipolar fields between the atoms (without a sample's shape). Half the change in each element's spin–orbit energy is V +0.13, Mo −0.10, Au −0.66. That splits what two elements cause together equally between them, and would add up to the first part if second order were exact.", "Orbital moments are means over a site's atoms, projected on orthogonalised (Löwdin) atomic orbitals, in second variation, and positive where parallel to the atom's spin.", "The dipolar part is summed over the spin density of the run without spin–orbit coupling. It leaves out each atom's field on itself, taking an atom to be all the points that lie nearest to it.", "In its projected form, r²SCAN sees the spin density only along the direction that is being tested, so a tilt of the spins away from that direction has no exchange field.", "The finest k-mesh has 6,534 points. The directions' energies are summed on it by tetrahedra, which have no smearing but converge more slowly with the k-mesh. The density, the spin and orbital moments and the elements' shares have a Gaussian smearing of 0.1 eV. The PAW data and the cutoff, of 495 eV, are the defaults of the DFT code."]}, "run_times": {"this_property": ["r²SCAN single point (12 atoms, 242 k-points, spin-polarised): 58 s on 4 vCPUs (Intel Xeon).", "NumPy and SciPy, dipolar sum over the spin density: 11 s on 4 vCPUs (Intel Xeon).", "r²SCAN single point with force-theorem magnetic anisotropy, continued from the converged state, 3 runs (12 atoms, 242 k-points, spin-polarised): from 3.2 min to 23 min (6,534-point k-mesh for the non-self-consistent bands) on 4 vCPUs (Intel Xeon), summing to 35 min.", "Together these used 2.4 vCPU-hours."]}}